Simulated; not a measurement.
{"formula": "Ba2Au3Al4Si", "space_group": "P-4m2", "property": "optical response and colour of a metal", "method": {"name": "r²SCAN", "program": "dft", "known_error": "In our tests on 21 metals, its reflectance near 633 nm missed the measured one by 4 percentage points in the median, but by 19 to 28 in copper, TiN and AuAl₂, and in an earlier test by 38 in VN."}, "notes": ["The spectrum is that of independent particles, without local fields or spin–orbit coupling. The free electrons' damping isn't calculated, but taken as 0.1 eV. The transitions between bands are smeared by 0.1 eV, and their lifetimes, which would smooth peaks and dips, are left out.", "A reflectance is a flat surface's at normal incidence, and the colour is that of its mirror reflection in daylight. They and ε are means over polarisations. The film is free-standing and has that mean ε, and the sunlight is AM1.5G. The sphere is far smaller than the wavelength, and a value for a range is a mean over photon energy.", "r²SCAN puts the filled d bands of Au too high, so any transitions from them begin too low, in a true metal by some tenths of an eV.", "The lowest plasmon is taken as the first energy at which ε₁ rises through zero with an ε₂ under 2, or under 5 if that zero is sharp. The strongest peak of energy loss can lie far higher. Over 8 eV ε₁ often grazes zero, so the plasmon can be many eV wide, and another zero could have counted. Its energy hasn't been tested against measurement."], "structure": {"cell": {"a": 4.574, "c": 10.7}, "sites": [["Ba", "2g", 0, 0.5, 0.2463], ["Au", "1a", 0, 0, 0], ["Au", "2g", 0, 0.5, 0.6246], ["Al", "1c", 0.5, 0.5, 0.5], ["Al", "1d", 0, 0, 0.5], ["Al", "2g", 0, 0.5, 0.8739], ["Si", "1b", 0.5, 0.5, 0]], "relaxed_in": "r²SCAN", "starting_structure": "a calculated one from the Alexandria database"}, "values": {"unscreened_plasma_energy_of_free_electrons_eV": 4.02, "least_unscreened_plasma_energy_over_polarisations_eV": 2.21, "polarisation_of_plasmon_and_onset": "across c", "lowest_plasmon_eV": 11.63, "interband_onset_eV": null, "reflectance_percent": {"450 nm": 51, "550 nm": 58, "633 nm": 58, "650 nm": 58}, "permittivity_at_633_nm": {"ε1": -4.8, "ε2": 18}, "interband_ε2": {"0.5 eV": 81, "0.75 eV": 48, "1 eV": 35, "1.25 eV": 26, "1.5 eV": 22, "2 eV": 17, "3 eV": 11, "5 eV": 5.5}, "plasmonic_quality_−ε1/ε2_at_633_nm": 0.27, "colour_CIELAB": {"L*": 80, "a*": -1, "b*": 5, "C*": 5}, "sunlight_absorbed_by_an_opaque_piece_percent": 38, "daylight_through_a_10_nm_film_percent": 28, "width_of_hyperbolic_range_eV": 0.0, "absorption_of_a_small_sphere_in_water_um2_per_um3": {"400 to 700 nm": 20, "700 to 1350 nm": 5.6}, "mean_interband_ε2_from_800_to_2500_nm": 39}, "ground_state": {"method": "r²SCAN", "program": "dft", "energy_above_hull_meV_per_atom": 59, "magnetic_order": "none"}, "notes_on_the_results": {"notes": ["The free electrons' plasma energy is 4.02 eV (4.7 across c and 2.2 along c). The plasmon is given for light polarised across c, where the crystal conducts best. With the transitions between bands, the lowest plasmon lies at 11.63 eV, where that polarisation's ε₁ rises through zero and ε₂, with the free electrons' part, is 1.1.", "For light polarised across c, the ε₂ of the transitions between bands is already over 1 at 0.3 eV, the lowest energy that is looked at, so no onset is given. A clear window, in which it stays under 1 just above the plasmon, is looked for only where the plasmon lies under 5 eV.", "At 633 nm, depending on the polarisation, it reflects 59% across c and 56% along c, a contrast of 3 points.", "The absorption of a small sphere of it in water has no strong, clear peak between 0.5 and 5 eV, but rises to 82 μm² per μm³ by 5 eV. The sphere's plasmon needs ε₁ near −3.5 and a small ε₂.", "From 3.53 eV to 4.05 eV, ε₁ is negative for one polarisation and positive for another, and that is the widest of several such stretches. But to count as hyperbolic it has to be larger in size than ε₂ in both, and no such range is 0.05 eV wide. Within that stretch it comes nearest at 3.88 eV, where ε is −4.6 + 7.8i across c and 2.7 + 8.6i along c."]}, "run_times": {"this_property": ["r²SCAN single point with independent-particle optics (10 atoms, 256 k-points, 128-point k-mesh for the optics, 123 bands, k·p interpolation between the k-points): 95 s on 4 vCPUs (AMD EPYC)."]}}